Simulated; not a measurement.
{"material": "amorphous SiO₂/largely crystalline HfO₂ with an oxide layer of 75% Lu and 25% Ba", "family": "dipole layers between amorphous silica and largely crystalline hafnia", "design": {"dopant": "Lu", "codopant": "Ba", "share": 25}, "added_cations_1e14_per_cm2": {"Ba": 1.81, "Lu": 5.44}, "method": "Learned potentials made this structure. NEP89 quenched the two films, and PET-MAD relaxed them, and then, with every mass set to 25 u, melted the middle of the stack at 5000 K, held it at 3200 K for 4.5 ps, cooled it to 1400 K in 9 ps and then to 100 K, and relaxed it. r²SCAN at 500 eV (PAW, Γ point, dipole correction) then relaxed it for up to 12 steps, towards 0.12 eV/Å. Atoms tagged 0 stayed where the potentials put them, and those tagged 2 moved as one body. The undoped stacks' and crystalline oxides' values were calculated beforehand in the DFT code, with the same PAW files. A threshold shift is the vacuum step of a blank, which is the same stack with a layer of HfO₂, less this stack's.", "check_against_measurements": "This method missed its check: for six elements, differences between mean shifts were 0.32 V off, where 0.25 was allowed and predicting no change gives 0.44. That supports a large change's direction, and not its size. The other quantities are unchecked. No measured shift was compared for Ba. No measured shift was compared for Lu.", "limits": "There is no silicon channel, gate metal or fixed charge, and the layer was put at the interface by hand. The potentials have no explicit long-range electrostatics. PET-MAD's energies favour large dipoles more than r²SCAN's do, so it probably exaggerates differences between layers. The slab's free faces can set its gap. The melt's height is fixed by an assumed volume for each oxide, which the added thickness mostly repeats.", "note": "This is one small glass. Its step scatters from glass to glass by 0.6 to 1.2 V, depending on the layer, so only the mean of many is a prediction. A state's shares are as the DFT code divides it among the atoms, and another division would give other shares.", "zero_of_the_shifts": "The blank only adds HfO₂ to HfO₂, which should shift nothing, yet its vacuum step lies 0.26 ± 0.05 V from that of the stack with no layer, for an unknown cause. So the zero of these shifts is unsure by about that much, and those from the blank were mostly more negative than the measured ones.", "threshold_shift_of_all_cells_V": {"mean": -0.548, "standard_error": 0.073, "cells": 128, "mean_from_the_stack_with_no_layer": -0.284}, "r2SCAN": {"vacuum_step_hafnia_less_silica_eV": -0.79, "slab_gap_eV": 4.281, "highest_filled_state_shares": {"O": 0.95, "Si": 0.0, "Hf": 0.04, "Lu": 0.0, "Ba": 0.0}, "lowest_empty_state_shares": {"O": 0.4, "Si": 0.0, "Hf": 0.6, "Lu": 0.0, "Ba": 0.0}, "threshold_shift_V": -0.501, "largest_force_left_eV_per_angstrom": 0.118, "dopants": {"Ba": {"effective_coordination_number": 7.02, "oxygen_bond_angstrom": 2.833, "share_of_its_oxygens_on_Si": 0.43, "share_of_its_oxygens_on_Hf": 0.71}, "Lu": {"effective_coordination_number": 5.23, "oxygen_bond_angstrom": 2.221, "share_of_its_oxygens_on_Si": 0.48, "share_of_its_oxygens_on_Hf": 0.67}}, "Si_O_Si_bridges": 41, "oxygens_on_one_Si": 15, "O_O_bonds": 0}, "structure_from_the_learned_potentials": {"cell_angstrom": [10.5, 10.5, 29.0], "elements": "O Si O Si O O O Si Si Si Si O O O O O O O Si O O O O O O O O Si Si O O O Si Si Si Si O O O O O Si O Si Si O O Si O O O Si Si Si O O Si O O O O O O O O O O Si Si O O Si O O O Hf Hf O O O O Hf Hf O O Hf O O O Hf Hf O Hf O O O O O O Hf Hf Hf O Hf Hf O O O O O O O O O Hf Hf Hf O O O O Hf Hf O O O Hf O O Hf O Hf Hf O Hf O O O O Hf O O O O O Lu Lu O O Lu O O Lu O O O O O Ba Lu Ba O Lu", "tags": "0001110010001000011100110010001011000011000011100001111111001111101111101221112211222212211111211122221112111111111222212222221111212121221222221111111111111111111", "positions_angstrom": [[5.39, 8.342, 5.688], [2.246, 3.444, 5.772], [2.34, 6.485, 7.756], [2.267, 8.676, 11.228], [9.273, 5.257, 10.544], [1.13, 9.904, 14.029], [1.194, 2.421, 5.054], [0.856, 8.887, 6.27], [9.003, 4.196, 9.358], [4.861, 2.137, 6.386], [2.404, 6.354, 6.127], [0.125, 1.775, 7.379], [7.824, 5.632, 15.063], [1.341, 10.381, 5.833], [5.27, 7.155, 8.003], [6.27, 3.005, 6.398], [5.158, 4.375, 8.246], [3.327, 3.794, 9.898], [2.513, 10.376, 14.805], [1.202, 7.64, 11.886], [3.773, 2.955, 5.479], [7.704, 4.504, 8.282], [9.627, 4.992, 19.023], [4.145, 5.927, 11.462], [3.962, 6.274, 5.758], [1.108, 8.76, 7.868], [1.737, 10.198, 11.22], [6.443, 4.4, 7.251], [5.823, 9.786, 6.301], [7.312, 9.922, 5.712], [7.374, 0.454, 10.188], [1.628, 7.661, 5.532], [4.868, 7.41, 11.708], [7.112, 2.027, 10.504], [0.986, 2.712, 8.359], [5.941, 8.342, 8.859], [6.418, 5.698, 6.259], [5.719, 9.681, 7.93], [3.582, 8.396, 12.22], [9.829, 10.075, 10.156], [4.353, 1.982, 7.937], [0.433, 1.247, 5.876], [5.031, 0.62, 5.828], [8.786, 10.09, 6.265], [0.466, 0.654, 10.746], [5.294, 8.137, 10.323], [9.007, 9.497, 13.6], [1.553, 7.498, 8.769], [9.752, 8.802, 6.002], [9.444, 0.815, 5.413], [1.853, 4.984, 5.436], [3.188, 4.576, 11.344], [0.199, 6.068, 11.178], [10.182, 9.42, 14.714], [10.265, 1.418, 11.994], [3.536, 0.826, 13.951], [7.013, 6.662, 16.038], [5.619, 2.495, 10.08], [0.121, 3.906, 9.006], [8.699, 10.322, 7.881], [7.561, 8.502, 9.284], [6.065, 7.464, 12.798], [6.971, 2.261, 12.098], [0.441, 6.777, 9.668], [1.189, 1.673, 9.647], [2.088, 3.343, 7.37], [2.657, 8.156, 9.76], [8.389, 9.927, 9.394], [4.542, 3.145, 9.056], [8.397, 2.794, 9.931], [5.353, 6.811, 16.209], [5.295, 6.881, 6.401], [4.332, 8.731, 18.838], [7.673, 0.506, 23.942], [7.344, 9.256, 22.128], [5.873, 7.488, 18.553], [5.49, 0.082, 18.649], [1.405, 3.994, 20.253], [10.113, 0.51, 23.891], [4.816, 9.262, 21.932], [4.664, 5.852, 18.566], [5.661, 3.903, 18.557], [0.982, 4.005, 22.417], [2.422, 4.004, 23.944], [4.863, 7.51, 23.89], [8.818, 5.756, 23.517], [5.184, 10.39, 16.545], [7.672, 4.005, 23.946], [2.095, 2.256, 22.129], [8.696, 3.747, 16.093], [8.282, 9.527, 19.984], [3.576, 3.453, 12.45], [3.576, 5.68, 16.608], [6.683, 0.348, 20.294], [2.423, 0.505, 23.943], [3.809, 0.547, 19.69], [2.027, 5.544, 17.95], [1.385, 0.509, 20.377], [7.345, 2.257, 22.13], [3.567, 5.755, 23.518], [3.568, 9.254, 23.517], [6.232, 4.007, 22.419], [1.828, 7.506, 20.278], [8.356, 5.834, 20.22], [5.075, 1.929, 13.094], [2.095, 9.256, 22.129], [7.325, 8.092, 15.294], [6.59, 7.252, 20.334], [2.161, 0.844, 16.053], [1.744, 2.245, 18.277], [9.843, 2.488, 17.343], [3.988, 3.672, 19.788], [6.839, 4.378, 20.124], [5.408, 1.978, 18.08], [2.694, 2.195, 20.059], [0.981, 0.506, 22.418], [8.818, 2.256, 23.519], [10.113, 4.011, 23.888], [10.067, 2.263, 21.933], [9.064, 7.658, 19.875], [7.673, 7.506, 23.943], [0.982, 7.506, 22.415], [8.818, 9.256, 23.518], [2.422, 7.504, 23.941], [10.066, 9.265, 21.932], [10.066, 5.764, 21.932], [2.508, 9.357, 19.782], [8.986, 2.603, 14.5], [9.538, 10.494, 18.917], [0.413, 0.665, 17.643], [2.095, 5.754, 22.129], [0.579, 3.99, 18.145], [6.232, 7.506, 22.417], [4.13, 3.898, 16.825], [6.232, 0.505, 22.417], [10.415, 7.821, 14.94], [7.345, 5.755, 22.131], [10.114, 7.511, 23.888], [1.519, 9.488, 18.108], [3.568, 2.255, 23.519], [4.817, 2.261, 21.935], [4.862, 4.01, 23.89], [4.863, 0.507, 23.889], [4.816, 5.764, 21.934], [7.092, 3.922, 17.174], [8.313, 7.241, 13.517], [4.275, 1.849, 16.225], [9.993, 6.151, 12.678], [6.24, 0.268, 13.572], [1.824, 7.492, 13.966], [10.402, 4.776, 16.34], [7.517, 6.624, 17.586], [2.949, 5.603, 20.013], [2.567, 5.824, 14.918], [7.033, 9.193, 18.397], [5.45, 2.724, 14.704], [9.99, 10.239, 16.071], [1.569, 5.022, 11.468], [10.372, 7.415, 17.646], [5.503, 9.216, 14.806], [0.878, 3.523, 13.671], [3.23, 8.906, 14.976], [8.389, 1.068, 13.222]]}, "structure_after_r2SCAN": {"cell_angstrom": [10.5, 10.5, 29.0], "elements": "O Si O Si O O O Si Si Si Si O O O O O O O Si O O O O O O O O Si Si O O O Si Si Si Si O O O O O Si O Si Si O O Si O O O Si Si Si O O Si O O O O O O O O O O Si Si O O Si O O O Hf Hf O O O O Hf Hf O O Hf O O O Hf Hf O Hf O O O O O O Hf Hf Hf O Hf Hf O O O O O O O O O Hf Hf Hf O O O O Hf Hf O O O Hf O O Hf O Hf Hf O Hf O O O O Hf O O O O O Lu Lu O O Lu O O Lu O O O O O Ba Lu Ba O Lu", "tags": "0001110010001000011100110010001011000011000011100001111111001111101111101221112211222212211111211122221112111111111222212222221111212121221222221111111111111111111", "positions_angstrom": [[5.39, 8.342, 5.688], [2.246, 3.444, 5.772], [2.34, 6.485, 7.756], [2.254, 8.672, 11.216], [9.267, 5.286, 10.556], [0.905, 9.721, 13.934], [1.194, 2.421, 5.054], [0.856, 8.887, 6.27], [9.003, 4.209, 9.372], [4.861, 2.137, 6.386], [2.404, 6.354, 6.127], [0.125, 1.775, 7.379], [7.592, 5.476, 14.982], [1.341, 10.381, 5.833], [5.27, 7.155, 8.003], [6.27, 3.005, 6.398], [5.158, 4.375, 8.246], [3.293, 3.755, 9.87], [2.306, 10.18, 14.7], [1.142, 7.63, 11.784], [3.773, 2.955, 5.479], [7.704, 4.504, 8.282], [9.278, 4.849, 18.88], [4.112, 5.866, 11.4], [3.962, 6.274, 5.758], [1.108, 8.76, 7.868], [1.734, 10.195, 11.226], [6.443, 4.4, 7.251], [5.823, 9.786, 6.301], [7.312, 9.922, 5.712], [7.412, 0.462, 10.2], [1.628, 7.661, 5.532], [4.81, 7.345, 11.654], [7.096, 2.033, 10.516], [0.986, 2.712, 8.359], [5.941, 8.342, 8.859], [6.418, 5.698, 6.259], [5.719, 9.681, 7.93], [3.566, 8.358, 12.177], [9.848, 10.008, 10.131], [4.353, 1.982, 7.937], [0.433, 1.247, 5.876], [5.031, 0.62, 5.828], [8.786, 10.09, 6.265], [0.439, 0.621, 10.744], [5.288, 8.117, 10.31], [8.819, 9.305, 13.471], [1.553, 7.498, 8.769], [9.752, 8.802, 6.002], [9.444, 0.815, 5.413], [1.853, 4.984, 5.436], [3.146, 4.521, 11.327], [0.217, 6.086, 11.16], [9.95, 9.311, 14.635], [10.175, 1.335, 11.979], [3.397, 0.604, 13.874], [6.739, 6.476, 15.952], [5.629, 2.491, 10.033], [0.121, 3.906, 9.006], [8.699, 10.322, 7.881], [7.559, 8.5, 9.277], [5.987, 7.359, 12.758], [6.867, 2.206, 12.105], [0.432, 6.745, 9.62], [1.153, 1.662, 9.653], [2.088, 3.343, 7.37], [2.656, 8.163, 9.747], [8.4, 9.917, 9.393], [4.535, 3.145, 9.047], [8.383, 2.835, 9.996], [5.077, 6.603, 16.063], [5.295, 6.881, 6.401], [3.962, 8.565, 18.681], [7.276, 0.336, 23.772], [6.948, 9.086, 21.958], [5.508, 7.332, 18.39], [5.139, -0.095, 18.512], [1.041, 3.822, 20.101], [9.716, 0.34, 23.721], [4.419, 9.092, 21.762], [4.312, 5.682, 18.406], [5.312, 3.731, 18.416], [0.585, 3.835, 22.247], [2.025, 3.834, 23.774], [4.466, 7.34, 23.72], [8.421, 5.586, 23.347], [4.924, 10.206, 16.41], [7.276, 3.835, 23.776], [1.698, 2.085, 21.959], [8.381, 3.561, 16.012], [7.921, 9.367, 19.846], [3.529, 3.374, 12.403], [3.262, 5.499, 16.482], [6.328, 0.191, 20.144], [2.026, 0.334, 23.773], [3.456, 0.378, 19.556], [1.7, 5.372, 17.809], [1.008, 0.348, 20.187], [6.948, 2.087, 21.96], [3.17, 5.585, 23.348], [3.171, 9.084, 23.347], [5.835, 3.837, 22.248], [1.435, 7.346, 20.101], [7.962, 5.66, 20.044], [4.94, 1.775, 13.031], [1.698, 9.086, 21.959], [7.074, 7.925, 15.242], [6.165, 7.066, 20.174], [1.93, 0.659, 15.93], [1.426, 2.086, 18.116], [9.466, 2.337, 17.315], [3.622, 3.518, 19.637], [6.466, 4.172, 19.991], [5.062, 1.808, 17.968], [2.356, 2.03, 19.917], [0.584, 0.336, 22.248], [8.422, 2.086, 23.349], [9.716, 3.841, 23.718], [9.67, 2.093, 21.763], [8.661, 7.488, 19.768], [7.276, 7.335, 23.773], [0.586, 7.336, 22.245], [8.421, 9.085, 23.348], [2.025, 7.334, 23.771], [9.67, 9.095, 21.762], [9.669, 5.594, 21.762], [2.157, 9.194, 19.63], [8.749, 2.474, 14.423], [9.194, 10.274, 18.75], [0.094, 0.522, 17.553], [1.698, 5.584, 21.959], [0.243, 3.82, 18.036], [5.835, 7.336, 22.247], [3.772, 3.712, 16.649], [5.835, 0.335, 22.247], [10.129, 7.726, 14.979], [6.948, 5.585, 21.961], [9.717, 7.341, 23.718], [1.192, 9.324, 17.942], [3.171, 2.085, 23.349], [4.42, 2.091, 21.765], [4.466, 3.84, 23.72], [4.466, 0.337, 23.719], [4.419, 5.594, 21.764], [6.732, 3.795, 17.044], [8.157, 7.107, 13.503], [3.987, 1.656, 16.097], [10.056, 6.142, 12.713], [6.108, 0.111, 13.454], [1.451, 7.287, 13.904], [10.104, 4.571, 16.201], [7.203, 6.439, 17.516], [2.6, 5.444, 19.864], [2.253, 5.61, 14.786], [6.682, 9.016, 18.269], [5.287, 2.512, 14.662], [9.688, 10.261, 15.88], [1.549, 5.009, 11.449], [10.081, 7.234, 17.62], [5.26, 9.057, 14.656], [0.64, 3.518, 13.659], [2.963, 8.688, 14.883], [8.237, 0.909, 13.159]]}, "run_times": ["melt and quench of 2 cells with the learned potential PET-MAD, 64 runs (163 atoms): 1,997 to 6,034 s each on 4 vCPUs (AMD EPYC, Intel Xeon).", "r²SCAN relaxation, 128 runs (163 atoms): 150 to 2,032 s each on 16 vCPUs (AMD EPYC, Intel Xeon).", "HSE06 single point, 4 runs (163 atoms): 460 to 1,134 s each on 16 vCPUs (AMD EPYC, Intel Xeon)."]}